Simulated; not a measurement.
{"formula": "Ti2Fe4GaAl", "space_group": "P4/mmm", "property": "Bader charges", "method": {"name": "r²SCAN, with Bader's analysis of the density", "program": "our DFT code", "known_error": "In our tests on over 100 crystals, our DFT code's and VASP's mean charges of an element differed by 0.01 e in the median, and by about 0.3 e at most, in perchlorates, where our DFT code's match a calculation with all the electrons."}, "notes": ["Sites are numbered by element in the order of the structure's list, and are given only where an element's atoms differ by 0.05 e or more.", "A range is over the atoms of one site, which the magnetic order or its distortion makes unlike.", "A Bader charge is not an oxidation state: in a salt it's usually smaller, and in an alloy it also counts how the atoms share the space.", "Our own script averages the atoms' charges, and gives any maximum of the density on a bond between two like atoms of a non-metal or metalloid to those atoms.", "Electrons between the atoms, as in an electride, count as an atom's unless the density has a maximum there.", "The remaining notes are on the crystal's structure and ground state.", "r²SCAN puts the magnetic metals Cr, Fe and Co too low in energy beside many of their compounds, so one that has been made can seem unstable, most of all where that element is among its competing phases.", "r²SCAN can give a metal moments that are too large, or that the real one lacks, and can choose the wrong order."], "caution": "The crystal's structure or ground state is in some doubt; see the notes after the results.", "values": {"mean_charges_e": {"Ti": 1.29, "Fe": -1.0, "Ga": -0.19, "Al": 1.63}, "charges_of_unlike_sites_e": {"Fe": {"from": -1.11, "to": -0.9}}, "mean_basin_volumes_Å3": {"Ti": 9.3, "Fe": 15.1, "Ga": 13.3, "Al": 6.5}}, "structure": {"cell": {"a": 4.137, "c": 5.778}, "sites": [["Ti", "1a", 0, 0, 0], ["Ti", "1d", 0.5, 0.5, 0.5], ["Fe", "4i", 0, 0.5, 0.2487], ["Ga", "1b", 0, 0, 0.5], ["Al", "1c", 0.5, 0.5, 0]], "relaxed_in": "r²SCAN", "starting_structure": "a calculated one from the Open Quantum Materials Database"}, "ground_state": {"method": "r²SCAN", "program": "our DFT code", "energy_above_hull_meV_per_atom": 88, "magnetic_order": "ferromagnetic"}, "notes_on_the_results": {"notes": ["The remaining notes are on the crystal's structure and ground state.", "In its magnetic order, a distortion shifts atoms by up to 0.07 Å, which is averaged out in the structure that is given."]}, "run_times": {"this_property": ["Our DFT code, r²SCAN single point with Bader charges (16 atoms, 432 k-points, spin-polarised): 86 s on 16 vCPUs (AMD EPYC)."]}}